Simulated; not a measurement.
{"material": "Im-3m Fe(100) on P6₃/mmc Os(10-10)", "family": "joints between two conductors", "design": {"substrate": "Os", "film": "Fe", "fit": 1}, "method": "One abrupt interface between two stoichiometric slabs in vacuum, at 0 K, with the film strained to the substrate. Indices are on the axes of each space group's standard setting. Each crystal was relaxed beforehand in r²SCAN+rVV10 in VASP. The learned potential PET-MAD ranked its faces and endings, and with D3 chose the arrangement, and but for magnetic metals and some other magnets set the film's thinning and inner displacements and each slab's far face, which DFT holds as they are. r²SCAN+rVV10 in our DFT code (PAW, 480 eV, dipole correction) relaxed up to 6 Å on each side of the interface, and the same atoms of each slab alone, for up to three pairs of endings. The values are those of the pair with the highest work of separation less the cost of its two cuts, which is the potential's less what the bare slabs gain in DFT.", "check_against_measurements": {"summary": "The works were compared with published values for 30 pairs. The 6 pairs of solid elements, whose values rest on estimated surface energies, were 0.27 J/m² off (root mean square), but the 24 of a metal on a carbide, nitride or boride, mostly measured as liquid drops and then raised by 28% (the median by which the solid metals' calculated surface energies exceed their liquids' measured surface tensions), were 1.3 J/m² too high on average, and their differences hardly beat predicting none (1.15 against 1.26 J/m²). The work functions of 41 faces, nearly all of elements, were 0.31 eV off, and 0.11 eV too low on average. Works between other compounds, and the distance, are unchecked. About a fifth of the library was added after this comparison: most of its magnets, ordered alloys and semimetals, every crystal of over 24 atoms, and those with Pr, Nd or a noble gas.", "properties": {"work of separation": {"bar": "missed, with an error in a change of 1.18 J/m², against a bar of 0.45 and 1.44 for predicting no change", "least_change_taken_as_resolved": "1.45 J/m²"}, "contact potential": {"bar": "missed, with an error in a change of 0.41 eV, against a bar of 0.30 and 0.82 for predicting no change", "least_change_taken_as_resolved": "0.45 eV"}}}, "warnings": ["Nothing tests how far the two crystals would react in time, or whether this interface could be grown. Other faces, endings or oxygen contents can give very different values."], "substrate": {"formula": "Os", "space_group": "P6_3/mmc", "lattice_lengths_A": [2.728, 2.728, 4.315], "face": "(10-10)", "cells_in_the_ending": 1, "outer_planes_before_relaxing": "Os, Os at 0.8 Å, Os at 2.4 Å", "bare_work_function_eV": 5.2}, "film": {"formula": "Fe", "space_group": "Im-3m", "lattice_lengths_A": [2.855, 2.855, 2.855], "face": "(100)", "cells_in_the_ending": 1, "outer_planes_before_relaxing": "Fe, Fe at 1.4 Å, Fe at 2.9 Å", "note": "The lattice lengths are the unstrained crystal's, and the bare levels the strained film's.", "bare_work_function_eV": 3.9}, "fit": "3 cells of Fe(100) on 2 of Os(10-10), with [001] along [1-210], in 23.5 Å² and 47 atoms; the film is strained by +0.8% and −4.4% in the plane and +2.0% along its normal", "values": {"work_of_separation_J_per_m2": 5.5, "shortest_distance_across_A": 2.47, "contact_potential_eV": -1.3}, "standard_errors": {}, "definitions": {"work_of_separation_J_per_m2": "The energy to part the interface into two relaxed slabs, with the film still strained.", "shortest_distance_across_A": "The shortest distance between an atom of the substrate and one of the film.", "contact_potential_eV": "The film's work function less the substrate's, on the bare faces that join."}, "search": ["the learned potential PET-MAD, with D3's dispersion, relaxed 32 placings, and has a work of separation of 6.98 J/m² for this one", "Os ends, before relaxing and in one cell of its face, in Os, Os at 0.8 Å, Os at 2.4 Å", "the potential has no spin, and was given Cr in place of Fe", "in the search, ferromagnetic Fe kept its bulk's structure throughout"], "other_endings": [], "bonding": "shortest distance across 2.47 Å (Fe–Os, the film's atom first); contacts within 1.17 times their covalent radii and 0.7 Å of both atoms' shortest: Fe–Os 55.2 per nm² at 2.47–3.15 Å", "structure": {"cell_A": [[2.728, 0.0, 0.0], [0.0, 8.63, 0.0], [0.0, 0.0, 38.4]], "symbols": "Os Os Os Os Os Os Os Os Os Os Os Os Os Os Os Os Os Os Os Os Fe Fe Fe Fe Fe Fe Fe Fe Fe Fe Fe Fe Fe Fe Fe Fe Fe Fe Fe Fe Fe Fe Fe Fe Fe Fe Fe", "substrate_atoms": 20, "positions_from_the_learned_potential_A": [[0.0, 3.24, 7.43], [1.37, 1.08, 8.09], [1.37, 3.24, 9.65], [0.0, 1.08, 10.44], [2.73, 3.24, 12.04], [1.36, 1.09, 12.82], [1.36, 3.24, 14.45], [0.0, 1.09, 15.17], [2.73, 3.24, 16.84], [1.36, 0.95, 17.54], [0.0, 7.55, 7.43], [1.37, 5.39, 8.09], [1.37, 7.55, 9.65], [0.0, 5.39, 10.44], [2.73, 7.55, 12.04], [1.36, 5.38, 12.82], [1.36, 7.55, 14.38], [2.73, 5.38, 15.17], [2.73, 7.55, 16.67], [1.36, 5.52, 17.54], [0.0, 4.67, 30.97], [1.37, 3.23, 29.51], [0.0, 4.67, 28.06], [1.37, 3.23, 26.6], [0.0, 4.67, 25.14], [1.37, 3.23, 23.69], [0.0, 4.67, 22.23], [1.37, 3.23, 20.77], [0.0, 4.67, 19.32], [0.0, 1.79, 30.97], [1.37, 0.36, 29.51], [0.0, 1.79, 28.06], [1.37, 0.36, 26.6], [0.0, 1.79, 25.14], [1.37, 0.36, 23.69], [0.0, 1.79, 22.23], [1.37, 0.36, 20.77], [0.0, 1.79, 19.32], [0.0, 7.55, 30.97], [1.37, 6.11, 29.51], [0.0, 7.55, 28.06], [1.37, 6.11, 26.6], [0.0, 7.55, 25.14], [1.37, 6.11, 23.69], [0.0, 7.55, 22.23], [1.37, 6.11, 20.77], [0.0, 7.55, 19.32]], "relaxed_positions_A": [[0.0, 3.24, 7.43], [1.37, 1.08, 8.09], [1.37, 3.24, 9.65], [0.0, 1.08, 10.44], [2.73, 3.24, 12.04], [1.36, 1.09, 12.82], [1.36, 3.24, 14.45], [0.0, 1.09, 15.2], [2.73, 3.24, 16.83], [1.36, 0.97, 17.56], [0.0, 7.55, 7.43], [1.37, 5.39, 8.09], [1.37, 7.55, 9.65], [0.0, 5.39, 10.44], [2.73, 7.55, 12.04], [1.36, 5.38, 12.82], [1.36, 7.55, 14.36], [2.73, 5.38, 15.2], [2.73, 7.55, 16.64], [1.36, 5.5, 17.56], [-0.0, 4.67, 30.98], [1.36, 3.23, 29.52], [-0.0, 4.67, 28.06], [1.36, 3.23, 26.61], [-0.0, 4.67, 25.15], [1.36, 3.23, 23.7], [-0.0, 4.72, 22.24], [1.36, 3.23, 20.92], [-0.0, 4.45, 19.36], [-0.0, 1.8, 30.98], [1.36, 0.36, 29.52], [-0.0, 1.8, 28.06], [1.36, 0.36, 26.61], [-0.0, 1.8, 25.15], [1.36, 0.33, 23.68], [-0.0, 1.75, 22.24], [1.36, 0.37, 20.66], [-0.0, 2.01, 19.36], [-0.0, 7.55, 30.98], [1.36, 6.11, 29.52], [-0.0, 7.55, 28.06], [1.36, 6.11, 26.61], [-0.0, 7.55, 25.15], [1.36, 6.14, 23.68], [-0.0, 7.55, 22.14], [1.36, 6.09, 20.66], [-0.0, 7.55, 19.11]], "largest_force_eV_per_A": 0.037}, "run_times": ["structure search with the learned potential PET-MAD and D3 (47 atoms): 58 s on 16 vCPUs (Intel Xeon).", "r²SCAN+rVV10 relaxation of a slab in our DFT code, 3 runs (20 to 47 atoms): 31 to 337 s each on 16 vCPUs (AMD EPYC, Intel Xeon).", "r²SCAN+rVV10 single point of a slab in our DFT code, 3 runs (20 to 47 atoms): 26 to 242 s each on 16 vCPUs (AMD EPYC)."]}